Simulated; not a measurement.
{"formula": "Mg2Ni3Ga", "space_group": "R-3m", "property": "surface energy and work function", "of": {"face": "(0 0 0 1)", "terminations": ["Ga, with Mg at 0.49 Å beneath it as cut", "Mg, with 3 Ni at 1.41 Å beneath it as cut"]}, "method": {"name": "r²SCAN on a slab", "program": "dft", "known_error": "In our r²SCAN tests, work functions were 0.2 eV too low on average and up to 0.7 (37 faces of 16 crystals), and five elements' mean surface energies within 21% of measurement; compounds' are untested."}, "notes": ["The slab has no spin, so any moment that Ni would take up at the face is left out.", "The surface stress is rough: in our test on one face of a metal, it went from 0.8 to 1.9 N/m with the mesh and the thickness.", "The cut breaks 28.0 Mg–Ni (2.79 Å), 14.0 Mg–Ga (2.91 Å), 14.0 Mg–Mg (3.03 Å) and 14.0 Ni–Ga (2.38 Å) bonds per nm², for the two new faces together.", "The slab's two sides differ, so its energy and stress are their means, and any pair of numbers is in the order of the terminations.", "The slab is bare and stoichiometric. A learned potential (PET-OMat) chose its cut and starting positions, from which r²SCAN relaxed it, with its middle held. A reconstruction may have been missed, and no other thickness was tried."], "structure": {"cell": {"a": 4.971, "c": 11.385}, "sites": [["Mg", "6c", 0, 0, 0.3766], ["Ni", "9d", 0.5, 0, 0.5], ["Ga", "3a", 0, 0, 0]], "relaxed_in": "r²SCAN", "starting_structure": "a calculated one from the Open Quantum Materials Database", "slab": {"atoms": 24, "thickness_A": 15.2, "surface_cell": {"a": 4.97, "b": 4.97, "gamma": 120.0}}}, "values": {"mean_surface_energy_J_per_m2": 1.72, "work_function_eV": [4.19, 3.25], "mean_tensile_surface_stress_averaged_over_directions_N_per_m": 2.2, "outer_atoms_move_out_from_slab_middle_A": [{"Ga": -0.07}, {"Mg": -0.19}]}, "ground_state": {"method": "r²SCAN", "program": "dft", "energy_above_hull_meV_per_atom": 0, "magnetic_order": "none"}, "notes_on_the_results": {"notes": ["Another cut of this face gives 1.73 J/m²."]}, "run_times": {"this_property": ["The learned potential PET-OMat, first guess at the structure, which DFT may not use (6 atoms): 11 s on 4 vCPUs (AMD EPYC).", "The learned potential PET-OMat, screening and relaxations of candidate slabs, 3 runs (at most 112 atoms): from 42 s (1 face) to 2.3 min (12 faces) on 16 vCPUs (AMD EPYC), summing to 4.3 min.", "r²SCAN relaxation in a fixed cell, 7 runs (cell with vacuum, 4 steps): from 25 s (24 atoms, 64 k-points) to 6.9 min (48 atoms, 40 k-points) on 16 vCPUs (Intel Xeon), summing to 15 min.", "r²SCAN single point, 10 runs: from 36 s (24 atoms, 121 k-points, cell with vacuum) to 4.0 min (48 atoms, 84 k-points, cell with vacuum) on 16 vCPUs (Intel Xeon), summing to 20 min.", "r²SCAN single point, 3 runs (6 atoms): from 46 s (2,448 k-points) to 99 s (2,508 k-points) on 4 vCPUs (Intel Xeon), summing to 3.3 min.", "Together these used 11 vCPU-hours.", "These runs were for 7 cuts of its faces together."]}}